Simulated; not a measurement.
{"material": "amorphous Mg₃₁Al₃₀Si₂₆B₁₃ oxide", "family": "silicate glasses and oxynitrides", "design": {"base": "Si", "second": "B", "second_percent": 13, "third": "Al", "third_percent": 30, "fourth": "Mg", "fourth_percent": 31, "nitrogen": 0}, "nominal_atomic_percent": {"Al": 12.12, "B": 5.25, "Mg": 12.53, "O": 59.6, "Si": 10.51}, "method": "One cell of this glass, which learned potentials quenched from the melt and DFT then relaxed. One cell's values scatter about the glass's. Springs kept the hot anions from pairing. So fast a quench leaves more disorder than a real glass has, and the composition may really crystallise or unmix. VASP then calculated the cells in r²SCAN+rVV10 at one k-point, without spin. A cell counts as relaxed if no force is over 0.15 eV/Å. A learned potential proposes how the ions follow a strain or a field, and directions in which it slides are pinned. That can leave one cell's modulus a fifth too high. The moduli are Voigt's averages, an upper bound. Neighbours are counted within 1.32 times the cation's usual distance to its three nearest anions, and their means are over the cations. The mean bond length averages each kind of bond's median. The formation energy is from the elements' crystals and molecules, whose runs had their own cutoff and k-meshes, with no correction. The electrons' responses are plain r²SCAN's. The spectrum is of independent electrons on a finer mesh, with the empty bands raised by HSE06's shift. Tauc's line is fitted where α is 30,000 to 200,000 per cm, and no gap is given where it ends well below the cells' lowest transitions. The index is at 633 nm, from ε∞ in a finite field, with that spectrum's dispersion.", "check_against_measurements": {"summary": "Against measurements on dense films and bulk glasses of oxides and oxynitrides, this method's mean error, and its root-mean-square error in a change, were: density 1% low and 5% (45 cases); Young's modulus 18% low and 21% (29 cases); index 1% high and 3% (34 cases); dielectric constant κ 3% low and 37% (76 cases); Tauc gap 13% low and 23% (31 cases, and 1 with no value). Over amorphous materials of all sorts, they were 1% high and 2% for 50 bond lengths, and 1% high and 13% for 53 coordination numbers. No formation energy or thermal conductivity was compared.", "properties": {"density": {"bar": "met", "least_change_taken_as_resolved": "12%"}, "Young's modulus": {"bar": "missed, with an error in a change of 21% (23% among films), against a bar of 11% and 64% for predicting no change", "least_change_taken_as_resolved": "26%"}, "refractive index": {"bar": "missed, with an error in a change of 4.1% among films, against a bar of 3.5% and 19% for predicting no change", "least_change_taken_as_resolved": "7%"}, "dielectric constant κ": {"bar": "missed, with an error in a change of 37% (45% among films), against a bar of 15% and 90% for predicting no change", "least_change_taken_as_resolved": "57%"}, "Tauc gap": {"bar": "missed, with an error in a change of 23%, against a bar of 9% and 39% for predicting no change", "least_change_taken_as_resolved": "26%"}, "mean bond length": {"bar": "missed, with an error in a change of 2.7% among films, against a bar of 2% and 22% for predicting no change", "least_change_taken_as_resolved": "4%"}, "mean coordination number": {"bar": "missed, with an error in a change of 13% (15% among films), against a bar of 10% and 69% for predicting no change", "least_change_taken_as_resolved": "17%"}}}, "atoms_in_the_cell": {"Al": 13, "B": 5, "Mg": 13, "O": 62, "Si": 11}, "density_g_per_cm3": 2.695, "youngs_modulus_gpa": 88.917, "mean_coordination": 4.119, "mean_bond_length_angstrom": 1.784, "formation_energy_ev_per_atom": -2.995, "static_dielectric_constant": 7.022, "refractive_index": 1.588, "tauc_gap_ev": 5.685, "bulk_modulus_gpa": 68.792, "shear_modulus_gpa": 34.609, "electronic_dielectric_constant": 2.488, "hse06_gap_between_levels_at_gamma_ev": 5.409, "failures": [], "structure_from_the_learned_potential": {"cubic_cell_side_angstrom": 10.753, "positions_angstrom": {"Al": [[0.48, 3.598, 5.573], [1.441, 10.296, 9.094], [9.054, 0.449, 8.624], [5.555, 4.047, 5.441], [8.424, 4.69, 6.471], [9.72, 6.52, 8.744], [2.776, 10.404, 6.284], [6.521, 6.67, 9.675], [6.2, 0.599, 9.213], [4.799, 1.436, 6.938], [0.105, 0.799, 6.478], [1.402, 7.748, 9.882], [3.854, 7.837, 1.32]], "B": [[1.649, 3.138, 0.207], [5.212, 9.006, 10.423], [7.391, 5.109, 1.251], [10.011, 7.359, 0.922], [7.624, 7.302, 5.313]], "Mg": [[6.26, 8.508, 3.297], [9.984, 4.435, 1.193], [8.673, 3.32, 3.612], [10.266, 9.832, 0.426], [2.125, 4.2, 2.718], [7.737, 1.747, 6.158], [9.631, 7.418, 3.27], [3.003, 5.186, 10.734], [0.635, 8.408, 6.401], [5.274, 8.691, 6.692], [2.603, 10.342, 1.103], [7.691, 4.209, 9.429], [1.076, 0.32, 4.147]], "O": [[8.789, 3.167, 10.704], [2.877, 6.719, 4.155], [10.376, 2.873, 2.521], [5.124, 1.105, 3.206], [6.043, 4.924, 1.313], [2.872, 3.137, 10.319], [7.602, 1.694, 4.166], [4.304, 9.442, 0.598], [3.597, 5.082, 1.867], [1.293, 4.718, 4.425], [2.433, 8.894, 5.444], [10.253, 7.455, 10.279], [5.877, 5.096, 9.004], [7.294, 8.35, 6.255], [7.134, 1.833, 1.64], [7.774, 5.721, 0.031], [2.943, 2.584, 3.183], [5.476, 4.726, 3.862], [7.836, 7.605, 4.026], [2.724, 0.547, 9.912], [9.39, 1.439, 7.234], [1.577, 0.346, 7.403], [8.15, 9.887, 8.026], [0.866, 2.046, 0.302], [1.347, 9.331, 0.021], [7.888, 7.359, 8.81], [4.632, 5.007, 6.507], [1.281, 4.309, 0.781], [2.963, 0.566, 4.764], [0.013, 10.109, 5.511], [7.834, 0.946, 9.892], [1.002, 0.401, 2.24], [10.32, 6.29, 1.678], [1.585, 8.654, 8.348], [0.584, 1.922, 5.224], [9.559, 8.471, 1.568], [3.189, 5.367, 8.58], [1.151, 3.998, 7.157], [4.391, 10.467, 6.892], [5.777, 9.694, 9.421], [5.127, 7.223, 7.976], [10.473, 10.716, 9.406], [5.124, 1.652, 10.088], [0.242, 7.222, 4.632], [3.698, 2.231, 7.994], [5.086, 7.079, 2.437], [7.061, 3.594, 6.249], [7.711, 6.101, 5.846], [8.96, 4.982, 8.143], [4.711, 2.393, 5.398], [5.512, 7.67, 10.666], [0.776, 6.043, 8.884], [8.249, 4.677, 2.199], [3.043, 8.835, 2.695], [1.754, 6.411, 6.496], [4.88, 8.503, 4.738], [7.018, 10.143, 2.748], [2.711, 7.083, 0.162], [9.535, 3.987, 5.322], [9.754, 7.743, 7.37], [6.417, 1.262, 7.581], [9.488, 0.837, 1.125]], "Si": [[8.257, 1.761, 0.512], [4.723, 5.67, 7.933], [5.035, 5.42, 2.491], [0.099, 1.599, 1.669], [8.268, 8.385, 7.592], [1.731, 5.359, 7.748], [3.9, 1.712, 4.063], [3.619, 1.842, 9.544], [3.363, 8.292, 4.216], [6.737, 0.917, 2.988], [1.501, 6.269, 4.873]]}}, "structure_relaxed_by_dft": {"cubic_cell_side_angstrom": 10.759, "positions_angstrom": {"Al": [[0.492, 3.596, 5.576], [1.438, 10.303, 9.095], [9.061, 0.458, 8.631], [5.563, 4.047, 5.445], [8.43, 4.69, 6.474], [9.737, 6.512, 8.755], [2.771, 10.411, 6.284], [6.571, 6.657, 9.749], [6.203, 0.608, 9.218], [4.798, 1.451, 6.938], [0.104, 0.797, 6.479], [1.407, 7.746, 9.881], [3.852, 7.832, 1.315]], "B": [[1.636, 3.146, 0.2], [5.219, 9.01, 10.429], [7.405, 5.092, 1.274], [10.025, 7.358, 0.933], [7.63, 7.301, 5.322]], "Mg": [[6.273, 8.512, 3.292], [9.988, 4.443, 1.201], [8.699, 3.326, 3.631], [10.27, 9.845, 0.421], [2.126, 4.213, 2.717], [7.737, 1.738, 6.156], [9.642, 7.443, 3.279], [3.009, 5.182, 10.73], [0.632, 8.407, 6.412], [5.276, 8.717, 6.674], [2.6, 10.343, 1.097], [7.695, 4.199, 9.419], [1.069, 0.323, 4.138]], "O": [[8.783, 3.177, 10.719], [2.88, 6.725, 4.151], [10.374, 2.872, 2.524], [5.125, 1.114, 3.205], [6.051, 4.925, 1.323], [2.868, 3.139, 10.328], [7.606, 1.704, 4.164], [4.296, 9.44, 0.592], [3.596, 5.094, 1.859], [1.298, 4.72, 4.43], [2.442, 8.894, 5.453], [10.27, 7.432, 10.294], [5.884, 5.14, 9.018], [7.297, 8.346, 6.273], [7.125, 1.824, 1.628], [7.801, 5.705, 0.051], [2.936, 2.591, 3.18], [5.46, 4.734, 3.871], [7.847, 7.621, 4.035], [2.716, 0.55, 9.916], [9.393, 1.435, 7.23], [1.574, 0.343, 7.406], [8.174, 9.887, 8.04], [0.846, 2.056, 0.294], [1.341, 9.331, 0.016], [7.895, 7.359, 8.836], [4.646, 4.99, 6.527], [1.273, 4.319, 0.782], [2.964, 0.562, 4.759], [0.02, 10.111, 5.513], [7.838, 0.955, 9.888], [0.998, 0.396, 2.229], [10.321, 6.292, 1.704], [1.568, 8.66, 8.348], [0.587, 1.92, 5.227], [9.574, 8.483, 1.569], [3.197, 5.366, 8.59], [1.168, 3.991, 7.158], [4.389, 10.488, 6.89], [5.795, 9.711, 9.443], [5.074, 7.262, 7.933], [10.481, 10.733, 9.413], [5.124, 1.662, 10.091], [0.242, 7.223, 4.642], [3.695, 2.24, 7.995], [5.09, 7.086, 2.434], [7.071, 3.589, 6.252], [7.709, 6.094, 5.846], [8.966, 4.984, 8.148], [4.713, 2.399, 5.395], [5.517, 7.666, 10.672], [0.783, 6.043, 8.881], [8.258, 4.658, 2.224], [3.04, 8.836, 2.691], [1.768, 6.41, 6.5], [4.89, 8.519, 4.723], [7.023, 10.154, 2.756], [2.713, 7.079, 0.153], [9.555, 3.995, 5.334], [9.757, 7.729, 7.376], [6.418, 1.266, 7.582], [9.486, 0.838, 1.119]], "Si": [[8.255, 1.762, 0.507], [4.726, 5.703, 7.933], [5.033, 5.426, 2.494], [0.091, 1.6, 1.666], [8.273, 8.38, 7.611], [1.745, 5.355, 7.753], [3.898, 1.717, 4.062], [3.615, 1.847, 9.547], [3.366, 8.301, 4.214], [6.739, 0.925, 2.987], [1.507, 6.273, 4.877]]}}, "run_times": ["melt and quench on the learned potential PET-MAD-S 1.6 (with VASP's single points, to correct its pressure), 6 runs (97 to 104 atoms): 5,307 to 8,436 s each on 4 vCPUs (AMD EPYC, Intel Xeon).", "r²SCAN+rVV10 relaxation in VASP, 6 runs (97 to 104 atoms): 204 to 555 s each on 16 vCPUs (AMD EPYC, Intel Xeon).", "r²SCAN response to a field in VASP, 4 runs (97 to 104 atoms): 877 to 1,299 s each on 16 vCPUs (AMD EPYC).", "r²SCAN+rVV10 force constants in VASP, 4 runs (97 to 104 atoms): 390 to 563 s each on 16 vCPUs (AMD EPYC, Intel Xeon).", "r²SCAN+rVV10 elastic constants in VASP, 6 runs (97 to 104 atoms): 595 to 1,580 s each on 16 vCPUs (AMD EPYC, Intel Xeon).", "HSE06 levels in VASP, 4 runs (97 to 104 atoms): 91 to 137 s each on 16 vCPUs (AMD EPYC).", "r²SCAN optical spectrum in VASP, 4 runs (97 to 104 atoms): 376 to 820 s each on 16 vCPUs (AMD EPYC, Intel Xeon)."]}